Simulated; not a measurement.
{"formula": "Ga2Se2S", "space_group": "Cc", "property": "piezoelectric response", "method": {"name": "r²SCAN, from the Berry phases and stresses of strained cells, the Born charges and the vibrations at Γ, at 0 K", "program": "dft", "known_error": "In our tests of r²SCAN on three crystals like wurtzite, d₃₃ was 2 to 20% from the measured one, and a soft crystal's coefficients, or those whose electrons' and atoms' parts largely cancel, can be much further off."}, "notes": ["The coefficients are the independent ones of one domain, in Voigt's notation, with x along a and y in the plane of a and b. e is for a held strain, and d for a free crystal. Both change sign in the inverted crystal.", "The remaining notes are on the crystal's structure and ground state.", "The gap in r²SCAN is typically 20 to 30% too narrow, by our tests."], "values": {"largest_longitudinal_e_C_per_m2": 0.18, "largest_longitudinal_d_pC_per_N": 2.8, "largest_shear_d_pC_per_N": 6.5, "size_of_hydrostatic_d_pC_per_N": 2.4, "largest_longitudinal_g_mV_m_per_N": 33.2, "largest_thickness_coupling_k2_percent": 0.4, "largest_shear_thickness_coupling_k2_percent": 1.0, "largest_clamped_film_e31f_C_per_m2": 0.21, "largest_harvesting_figure_GPa": 0.41, "e_C_per_m2": {"e11": 0.13, "e12": 0.05, "e13": -0.05, "e15": 0.06, "e24": 0.09, "e26": 0.0, "e31": -0.08, "e32": -0.03, "e33": 0.12, "e35": -0.1}, "d_pC_per_N": {"d11": 2.7, "d12": 0.2, "d13": -0.7, "d15": 3.1, "d24": 3.3, "d26": 0.1, "d31": -2.0, "d32": -0.2, "d33": 1.2, "d35": -4.7}, "elastic_constants_GPa": {"C11": 53.9, "C12": 21.0, "C13": 14.5, "C22": 68.1, "C23": 18.7, "C33": 108, "C44": 26.3, "C55": 22.1, "C66": 22.7, "C15": -3.3, "C25": -0.6, "C35": -5.2, "C46": -0.6}}, "structure": {"cell": {"a": 11.644, "b": 6.607, "c": 7.24, "beta": 120.56}, "sites": [["Ga", "4a", 0, 0.0718, 0], ["Ga", "4a", 0.1558, 0.4101, 0.482], ["Se", "4a", 0.2063, 0.0881, 0.6332], ["Se", "4a", 0.3614, 0.3937, 0.1094], ["S", "4a", 0.0328, 0.4127, 0.107]], "relaxed_in": "r²SCAN", "starting_structure": "a calculated one from the Open Quantum Materials Database"}, "ground_state": {"method": "r²SCAN", "program": "dft", "energy_above_hull_meV_per_atom": 15, "magnetic_order": "none"}, "notes_on_the_results": {"notes": ["The longitudinal e is largest in size along (x, y, z) = (−0.37, 0.00, 0.93), at +0.18 C/m². Of that, +0.37 comes from the electrons with the atoms held, and −0.19 from the atoms' shifts, to which the vibration at 303 cm⁻¹ (64% S and 31% Ga, by kinetic energy) gives −0.19.", "A plate's most nearly longitudinal thickness vibration has a coupling k² of up to 0.4%, with the plate's normal along (x, y, z) = (0.99, 0.00, 0.12). Along it, the static permittivity with the cell held is 9.1, and the stiffness against stretching is 52 GPa. A shear thickness vibration's k² is up to 1.0%, with the normal along (x, y, z) = (−0.93, 0.00, 0.37). Its motion is along (x, y, z) = (0.54, 0.00, 0.84), with an e of 0.16 C/m² in size and a stiffness at zero field of 26.9 GPa. The static permittivity along that normal is 10.6.", "In a film that its substrate holds in the plane, the transverse coefficient e₃₁,f, which is the charge on its faces for a stretch in the plane, is up to 0.21 C/m² in size, with the film's normal along c, which is (x, y, z) = (−0.51, 0.00, 0.86). With that normal, e₃₁,f is −0.21 C/m² for a stretch along (x, y, z) = (0.86, 0.00, 0.51), against −0.08 for one across that. Of the −0.21, +0.02 comes from the electrons with the atoms held, and −0.23 from the atoms' shifts, to which the vibration at 58 cm⁻¹ (71% Se and 23% Ga, by kinetic energy) gives −0.14. The harvesting figure e₃₁,f²/ε is up to 0.41 GPa, with the normal along (x, y, z) = (−0.54, 0.00, 0.84), where the film's relative permittivity is 12.4.", "In size, the largest longitudinal d is 2.8 pC/N, along (x, y, z) = (−0.44, 0.00, 0.90). The largest voltage coefficient g of a plate with electrodes on its faces, which is d over the free crystal's permittivity, both along its normal, is 33.2 mV m/N, along (x, y, z) = (1.00, 0.00, 0.10). The largest shear coefficient of any cut is 6.5 pC/N in size, with the field along (x, y, z) = (−0.89, 0.00, 0.45), and the shear in a plane that contains the field. The hydrostatic coefficient, which is the polarisation that an equal pressure on all sides gives, is 2.4 pC/N in size.", "The remaining notes are on the crystal's structure and ground state.", "Another structure of this formula, one from OQMD in space group Cc too but with its atoms arranged differently, lies 11 meV per atom below the crystal."]}, "run_times": {"this_property": ["r²SCAN DFPT Γ-point phonons, permittivity and Born charges with their ground state (10 atoms, 4×4×4 k-mesh, 6×6×6 k-mesh for the density and further k-points of its own for the field's response): 4.8 min on 16 vCPUs (Intel Xeon).", "r²SCAN single point with Berry-phase polarisation, 9 runs (10 atoms, 5×5×5 k-mesh): 66 s to 1.9 min each on 4 vCPUs (Intel Xeon), summing to 13 min.", "Together these used 2.2 vCPU-hours."]}}